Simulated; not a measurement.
{"material": "amorphous W₃₇Al₂₄B₂₁Hf₁₈", "family": "amorphous metals", "design": {"base": "W", "second": "Al", "second_percent": 24, "third": "B", "third_percent": 21, "fourth": "Hf", "fourth_percent": 18}, "nominal_atomic_percent": {"Al": 24.0, "B": 21.0, "Hf": 18.0, "W": 37.0}, "method": "The learned potential PET-MAD-S 1.6 cooled 6 melts of about 100 atoms (starting temperature 4500 K) at 120 K/ps, with its pressure corrected to DFT's, to 45% of their starting temperature, and then to 300 K in a few ps. r²SCAN then relaxed each glass's atoms and volume at 0 K. So fast a quench leaves more disorder than a real glass has, and the composition may really crystallise or unmix. VASP then calculated the cells in r²SCAN at one k-point, without spin. A cell counts as relaxed if no force is over 0.15 eV/Å. A learned potential proposes how the ions follow a strain, and directions in which it slides are pinned. That can leave one cell's modulus a fifth too high. The moduli are Voigt's averages, an upper bound. Neighbours are counted within the mean of their solid-angle shells (but within 0.4 Å of the sum of their covalent radii for a pair of B or P with B, Si, P or Ge), and their means are over the atoms. The mean bond length averages each kind of bond's median. In the list of neighbours alone, the pairs of Hf with any metal are instead counted up to the first minimum in each pair's radial distribution function, pooled over our metallic glasses: 3.82 Å for Al–Hf, 4.02 Å for Hf–Hf and 3.96 Å for Hf–W. Those minima are broad, and cutoffs that were 0.1 Å shorter would lower the count around Hf by 1%. The longest of those pairs needn't touch. The solid-angle shells leave out a large atom's furthest neighbours, so the mean coordination number is under this list's average of 12.4, and the mean bond length is shorter than it would be over this list's pairs. Counts up to those minima weren't in the check against measurements. The formation energy is from the elements' crystals and molecules, whose runs had their own cutoff and k-meshes, with no correction.", "check_against_measurements": {"summary": "Against measurements on amorphous metals, this method's mean error, and its root-mean-square error in a change, were: density 3% high and 9% (31 cases); Young's modulus 9% low and 17% (58 cases, and 2 with no value). Over amorphous materials of all sorts, they were 1% high and 2% for 50 bond lengths, and 1% high and 13% for 53 coordination numbers. No formation energy or thermal conductivity was compared. Magnetisations were compared almost only for alloys rich in Fe, Co and Ni. The spins start parallel, so a dilute alloy can keep a moment here and really be no ferromagnet, as Co₄₅Y₅₅ did, with 0.12 T.", "properties": {"density": {"bar": "missed, with an error in a change of 9%, against a bar of 5.5% and 80% for predicting no change", "least_change_taken_as_resolved": "10%"}, "Young's modulus": {"bar": "missed, with an error in a change of 17% (20% among films), against a bar of 11% and 81% for predicting no change", "least_change_taken_as_resolved": "22%"}}}, "density_g_per_cm3": {"mean": 12.095, "standard_error": 0.033, "cells": 6}, "youngs_modulus_gpa": null, "mean_coordination": {"mean": 11.673, "standard_error": 0.065, "cells": 6}, "mean_bond_length_angstrom": {"mean": 2.747, "standard_error": 0.004, "cells": 6}, "formation_energy_ev_per_atom": {"mean": -0.04, "standard_error": 0.008, "cells": 6}, "reuss_lower_bound_on_youngs_modulus_gpa": null, "neighbours": {"Al": {"Al": {"number": 2.708, "median_distance_angstrom": 2.779}, "B": {"number": 1.243, "median_distance_angstrom": 2.392}, "Hf": {"number": 3.181, "median_distance_angstrom": 2.967}, "W": {"number": 4.597, "median_distance_angstrom": 2.77}}, "B": {"Al": {"number": 1.421, "median_distance_angstrom": 2.392}, "B": {"number": 0.698, "median_distance_angstrom": 1.778}, "Hf": {"number": 2.008, "median_distance_angstrom": 2.516}, "W": {"number": 4.238, "median_distance_angstrom": 2.324}}, "Hf": {"Al": {"number": 4.241, "median_distance_angstrom": 2.967}, "B": {"number": 2.343, "median_distance_angstrom": 2.516}, "Hf": {"number": 2.944, "median_distance_angstrom": 3.269}, "W": {"number": 6.25, "median_distance_angstrom": 3.111}}, "W": {"Al": {"number": 2.982, "median_distance_angstrom": 2.77}, "B": {"number": 2.405, "median_distance_angstrom": 2.324}, "Hf": {"number": 3.041, "median_distance_angstrom": 3.111}, "W": {"number": 4.964, "median_distance_angstrom": 2.883}}}, "notes_on_the_results": {"why_null": "Values of youngs_modulus_gpa and reuss_lower_bound_on_youngs_modulus_gpa that aren't known to be sound are left out."}, "run_times": ["melt and quench on the learned potential PET-MAD-S 1.6 (with VASP's single points, to correct its pressure), 6 runs (98 to 102 atoms): 4,467 to 4,824 s each on 4 vCPUs (AMD EPYC, Intel Xeon).", "r²SCAN relaxation in VASP, 6 runs (98 to 102 atoms): 628 to 1,735 s each on 16 vCPUs (AMD EPYC, Intel Xeon).", "r²SCAN elastic constants in VASP, 6 runs (98 to 102 atoms): 1,112 to 2,646 s each on 16 vCPUs (AMD EPYC, Intel Xeon)."]}